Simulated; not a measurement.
{"film": "amorphous In–Ga–Zn oxide (In:Ga:Zn = 1:3:2)", "defect": "an oxygen vacancy", "method": "Plane-wave PAW DFT in VASP 6.6.1, with the potentials In_d, Ga_d_GW, Zn, O and H, at 450 eV, in a periodic amorphous cell of about 72 metal atoms, made self-consistent at the one k-point (¼, ¼, ¼). Each run begins with a rough one in PBEsol, which in a charged cell gives a BRMIX warning, as it starts from neutral atoms. Every run is a single point at a structure that r²SCAN relaxed in our DFT code, in a cell that a learned potential had quenched. A defect's structure is a minimum from a search about one site. It needn't be the lowest there, nor its charge the stable one. The cell has one defect for about 100 O, and a uniform background cancels any charge. Its O are matched to the perfect film's by the least movement, which also names any vacant site, and a distance from the defect is from the nearest of that site and its H. r²SCAN and LAK are meta-GGAs, and HSE06 is a screened hybrid. A quadrupole coupling, as NMR sees it, is C_Q = eQV_zz/h, where V_zz is the largest principal value in size of the electric field gradient at the nucleus, with the atoms at rest and no spin. η is that tensor's asymmetry, from 0 to 1, and near 1 the sign of C_Q means little. Q is 2.85783 for ²H, −25.58 for ¹⁷O, 772 for ¹¹⁵In, 107 for ⁷¹Ga and 122 for ⁶⁷Zn, in mb (Pyykkö, Mol. Phys. 116, 1328, 2018), the last good to 8%. The cores are frozen, so their polarisation is left out. The atoms described are any H, any hydroxyl's O, the nearest metal to any H on metal and, where electrons are trapped, the nearby metal or pair of metals whose spheres gain most s electrons in r²SCAN. Beside an H, those must also match the metals that hold the electrons in our DFT code. If that leaves no O or no metal, the most changed one is added, which is that within 4 Å whose 1s level the defect moves most, up or down. In, Ga and Zn count as bonded to O within 2.65, 2.35 and 2.5 Å, and to H within 2.45, 2.2 and 2.25, and H to O within 1.3.", "film's_making": "The film is modelled by 8 cubic, periodic and stoichiometric cells of 168 atoms, with no surface and no hydrogen of their own. A learned potential cooled each from a melt, at 10 K/ps from 1,900 to 700 K, at no pressure. r²SCAN relaxed the cells to zero pressure, though a cube keeps a shear stress of about 1 GPa, and aged them: it put a vacancy (neutral, and +2) or a proton at each O, or a hydride beside each metal atom, relaxed, undid that and relaxed again, and kept any form that was over 0.04 eV lower with no O–O or metal–metal bond. A wider search can still find lower ones. A sputtered or ALD film isn't made so, and its structure may differ.", "known_errors": "Against PySCF's r²SCAN with all electrons in 11 small molecules, the gradients at In, Ga and Zn were on average 10 to 12% too small with the usual potentials, and 2 to 4% with semicore ones, which free the next s and p shells. With either they were about 4% too small at O, and 3% too large at H. In four cells of amorphous InGaZnO₄, semicore potentials raised In's by 10%, Ga's by 9% and Zn's by 4%. No value here is corrected for that. In five defects' cells with the usual potentials, a cutoff of 600 eV or four k-points moved an element's in r²SCAN by under 1% on average. No larger cell was tried, and no second code has repeated a film.", "lab_check": "Against seven measured couplings of Zn, Ga and O in crystalline oxides and hydroxides, r²SCAN's median miss was 20%, which misses our bar of 15%, LAK's 20% and HSE06's 18%. r²SCAN's were 20 to 26% too small at three Ga, 43% at the one Zn, and up to 17% too large at three O. With semicore potentials, which we tried afterwards, its median miss was 18%. We found none at In or H, or in a film.", "series": "Quadrupole couplings: oxygen vacancies in amorphous In–Ga–Zn oxide (In:Ga:Zn = 1:3:2)", "cell": {"name": "cell 2, site 167", "atoms_with_no_defect": "In12 Ga36 Zn24 O96", "side_Å": 12.81, "film's_density_g/cm³": 5.48}, "charge": "+2", "metals_about_the_vacant_site_in_the_perfect_film": "InGaZn", "atoms_within_4_Å_of_the_defect_or_described_below,_by_their_numbers_in_this_cell,_xyz_in_Å": "the vacant site: 0.00 0.00 0.00; In 4: 1.20 1.61 0.98; O 152: -1.21 1.96 0.81; Ga 40: -2.42 0.71 0.13; O 132: 0.57 0.36 2.46; Zn 52: 0.54 -1.57 2.07; O 96: 1.38 -2.28 0.42; O 101: -2.32 0.63 -1.71; Zn 64: 2.04 -1.81 -1.30; O 162: -2.88 -1.09 0.31; O 145: 2.57 1.76 -0.54; O 110: -0.34 2.91 -1.77; O 148: 0.64 -2.20 -2.67; O 137: -1.23 -2.57 2.19; Ga 44: -1.99 2.33 -2.27; Ga 33: -2.80 -1.68 2.08; O 111: 0.87 3.71 0.73; Ga 18: -0.84 3.79 -0.15; O 86: -1.08 -3.72 -0.69; O 158: 3.73 -0.79 -1.09", "about_this_form": ["The perfect film here is a lower form of the cell, to which the search for this defect led.", "The film doesn't go back once this defect is undone, so its changes include a lasting rearrangement."], "nuclei": [{"nucleus": "¹⁷O of atom 158", "is": "the most changed O within 4 Å", "neighbours_(and_how_many_O_each_metal_has)": "Ga at 1.87 Å (5 O), Ga at 1.90 Å (4 O), Zn at 1.98 Å (4 O)", "from_the_defect_Å": 3.96, "in_the_perfect_film": "Ga at 1.84 Å (5 O), Ga at 1.85 Å (4 O), In at 2.21 Å (5 O)", "moved_from_there_Å": 0.39, "in_the_perfect_film_in_r²SCAN": {"C_Q_MHz": 5.33, "η": 0.77}, "C_Q_MHz": {"r²SCAN": 4.93, "LAK": 4.64, "HSE06": 5.11}, "η": {"r²SCAN": 0.26, "LAK": 0.28, "HSE06": 0.27}}, {"nucleus": "⁶⁷Zn of atom 52", "is": "the most changed metal within 4 Å", "neighbours": "O at 1.97, 1.97, 2.01 and 2.04 Å; nearest metal Zn at 3.02 Å", "from_the_defect_Å": 2.65, "in_the_perfect_film": "O at 1.92, 1.94, 1.95 and 2.09 Å; nearest metal Zn at 2.86 Å", "moved_from_there_Å": 1.0, "in_the_perfect_film_in_r²SCAN": {"C_Q_MHz": 23.4, "η": 0.57}, "C_Q_MHz": {"r²SCAN": -8.3, "LAK": -8.6, "HSE06": -8.9}, "η": {"r²SCAN": 0.91, "LAK": 0.92, "HSE06": 0.9}}], "other_atoms_within_4_Å": {"columns": "the atom (and its neighbours), its distance from the defect in Å, C_Q in MHz in the perfect film in r²SCAN, the same here in r²SCAN, LAK and HSE06, and η here in r²SCAN", "rows": ["In 4 (5 O, was 6 O) 2.23 370 -372 -367 -397 0.61", "O 152 (InGa2Zn, was Ga2Zn) 2.44 5.23 -4.66 -4.48 -4.79 0.07", "Ga 40 (4 O) 2.53 15.7 19.1 19.1 19.9 0.96", "O 132 (In2Zn) 2.55 3.95 6.03 5.67 6.26 0.18", "O 96 (Zn3, was GaZn2) 2.70 5.03 5.71 5.30 5.90 0.28", "O 101 (Ga2Zn) 2.95 5.44 5.36 4.88 5.58 0.38", "Zn 64 (4 O) 3.02 39.7 39.9 40.8 40.4 0.03", "O 162 (Ga3) 3.09 5.97 5.89 5.49 6.10 0.27", "O 145 (InGa2) 3.16 4.53 5.56 5.16 5.80 0.49", "O 110 (Ga2Zn) 3.42 3.85 3.51 3.22 3.64 0.53", "O 148 (Ga2Zn) 3.52 5.36 5.65 5.24 5.84 0.24", "O 137 (Ga2Zn) 3.59 5.26 6.34 6.03 6.49 0.25", "Ga 44 (4 O) 3.82 6.9 22.6 22.6 23.4 0.45", "Ga 33 (4 O) 3.87 10.2 -18.2 -18.2 -19.0 0.38", "O 111 (InGaZn, was InGa2Zn) 3.87 -2.37 2.83 2.66 2.99 0.72", "Ga 18 (6 O, was 4 O) 3.89 15.3 14.7 14.9 15.3 0.55", "O 86 (Ga2Zn, was Ga2Zn2) 3.94 3.25 -4.58 -4.30 -4.77 0.97"]}, "run_times": ["r²SCAN ground state, with core levels and field gradients, in VASP, 2 runs (167 to 168 atoms): 567 to 677 s each on 16 vCPUs (Intel Xeon).", "LAK ground state, with core levels and field gradients, in VASP (167 atoms): 755 s on 16 vCPUs (Intel Xeon).", "HSE06 ground state, with core levels and field gradients, in VASP (167 atoms): 3,490 s on 16 vCPUs (AMD EPYC)."]}